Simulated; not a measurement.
{"formula": "CaMg9Zn3", "space_group": "C2/m", "property": "orbital make-up of the electronic states", "method": {"name": "r²SCAN, with Löwdin's projections of the states", "program": "our DFT code", "known_error": "In our tests on 61 crystals, our DFT code and VASP agreed within 0.05 eV on a centre and 1 point on a share nine times in ten, but another choice of orbitals often changes a share by 10 to 60% of itself, and typically moves a centre by 0.1 eV, or by 0.3 for an early metal's d and 0.7 for a metal's p."}, "notes": ["Our DFT code projects the states on free atoms' orbitals, made orthogonal by Löwdin's method, and our own script averages over energy, so counts and shares are approximate.", "A shell's centre is the mean energy of the middle 80% of its filled states, over all its element's atoms, and its marks are the means around their 10% and 90% points. Its count includes its share of the bonds, so a formally empty shell has one too.", "In our tests against measurement (in arXiv:1505.05245 and arXiv:2007.11150), r²SCAN put the d states of Zn and Cd 1.6 to 3.2 eV too high.", "Energies are from the Fermi level, and states are counted down to −17 eV. A shell may have gaps between its marks, so its centre is a mean and needn't be a level. Weight in a distant band can pull a mark far out, and the centre too.", "Densities of states are of both spins, and are converged to about 5%, except beside narrow peaks and in dips. Those at the Fermi level are averaged over about 0.1 eV, so beside a steep edge they take in its tail.", "The empty d shell of Ca is projected on for the shares, and not for the counts.", "The d shell of Ca is wide enough to take in part of the neighbours' states, so its weight at the Fermi level can be too high."], "caution": "Some of these results are doubtful; see the notes after them.", "structure": {"cell": {"a": 5.57, "b": 14.1, "c": 7.484, "beta": 110.39}, "sites": [["Ca", "2a", 0, 0, 0], ["Mg", "2c", 0, 0, 0.5], ["Mg", "8j", 0.0967, 0.3904, 0.2115], ["Mg", "8j", 0.167, 0.1783, 0.3414], ["Zn", "2d", 0, 0.5, 0.5], ["Zn", "4e", 0.25, 0.25, 0]], "relaxed_in": "r²SCAN", "starting_structure": "a calculated one from the Alexandria database"}, "values": {"filled_shells": {"Zn 3d": {"electrons_per_atom": 10.0, "centre_eV": -7.5, "lower_mark_eV": -7.7, "upper_mark_eV": -7.3}}, "states_at_the_fermi_level_per_eV_per_atom": 0.35, "mean_states_per_eV_per_atom_in_ranges_from_the_fermi_level": {"−1.5 to 0 eV": 0.4, "−0.3 to 0 eV": 0.42, "0 to 0.3 eV": 0.35, "0 to 1.5 eV": 0.35}, "shares_at_the_fermi_level_percent": {"Ca 3d": 18, "the rest": 82}, "states_at_the_fermi_level_per_eV_per_atom_of_its_element": {"Ca 3d": 0.8, "Zn 3d": 0.005}}, "ground_state": {"method": "r²SCAN", "program": "our DFT code", "energy_above_hull_meV_per_atom": 8, "magnetic_order": "none"}, "notes_on_the_results": {"notes": ["Within 1.5 eV of the Fermi level the density of states, per eV and atom and averaged over about 0.1 eV, is highest (0.46) at −0.25 eV. Within 1.5 eV of the Fermi level it is lowest (0.31) at +0.40 eV.", "The rest of the states lies in shells that aren't named, such as most elements' outer s, or in no orbital, as between the atoms. At the Fermi level it is so large that the named shells are a poor description. Most metals' empty p shells aren't projected on, so their neighbours' counts and shares take in part of that weight."]}, "run_times": {"this_property": ["Our DFT code, r²SCAN single point with density of states, 2 runs (13 atoms, 245 k-points, 1,960-point k-mesh for the density of states): 59 to 60 s each on 16 vCPUs (AMD EPYC).", "Of these, the runs added for the analysis of the shells (methods run: r²SCAN) used 16 vCPU-minutes.", "Of these, the runs added for the analysis of the Fermi level (methods run: r²SCAN) used 16 vCPU-minutes.", "A calculation may also rest on runs that weren't added for it."]}}